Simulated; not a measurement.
{"formula": "SrAcNpN4", "space_group": "I4mm", "property": "electric field gradients and quadrupole couplings", "method": {"name": "r²SCAN", "program": "dft", "known_error": "In our tests on 74 crystals, 83 quadrupole couplings of various elements lay typically 10% from the measured ones, and within 25% four times in five, though small ones can be far off."}, "notes": ["The gradients are for atoms at rest. Vzz is the tensor's principal value of largest size. A coupling is the size of eQVzz/h, for the isotope's tabulated quadrupole moment Q (Stone, IAEA, INDC(NDS)-0833, 2021). A site's number counts its element's sites in the structure's order.", "Spin–orbit coupling is left out, which can move the gradients at and beside Np. In our tests it moved some heavy elements' by next to nothing, and Bi's in Bi₂Se₃ by over half.", "We haven't compared a gradient at Ac with measurement, so the known error doesn't cover it.", "The remaining notes are on the crystal's structure and ground state.", "With spin–orbit coupling a gap in r²SCAN is usually too narrow, so it needn't be nearer the real one than the gap without."], "structure": {"cell": {"a": 4.246, "c": 13.014}, "sites": [["Sr", "2a", 0, 0, 0], ["Ac", "2a", 0, 0, 0.2921], ["Np", "2a", 0, 0, 0.6424], ["N", "2a", 0, 0, 0.4876], ["N", "2a", 0, 0, 0.8011], ["N", "4b", 0, 0.5, 0.1488]], "relaxed_in": "r²SCAN", "starting_structure": "a calculated one from the Alexandria database"}, "values": {"sites": {"Sr": {"Vzz_1e21_V_per_m2": -4.36, "asymmetry": 0.0, "isotope": "87Sr", "quadrupole_coupling_size_MHz": 32.1, "highest_NQR_line_MHz": 5.36}, "Ac": {"Vzz_1e21_V_per_m2": -23.6, "asymmetry": 0.0}, "Np": {"Vzz_1e21_V_per_m2": null}, "N1": {"Vzz_1e21_V_per_m2": -0.98, "asymmetry": 0.0, "Vzz_axis": "along c (towards a neighbouring Np)", "isotope": "14N", "quadrupole_coupling_size_MHz": 0.482, "highest_NQR_line_MHz": 0.362}, "N2": {"Vzz_1e21_V_per_m2": -0.58, "asymmetry": 0.0, "Vzz_axis": "along c (towards a neighbouring Np)", "isotope": "14N", "quadrupole_coupling_size_MHz": 0.285, "highest_NQR_line_MHz": 0.214}, "N3": {"Vzz_1e21_V_per_m2": 0.97, "asymmetry": 0.65, "Vzz_axis": "at right angles to c", "isotope": "14N", "quadrupole_coupling_size_MHz": 0.479, "highest_NQR_line_MHz": 0.438}}}, "ground_state": {"method": "r²SCAN", "program": "dft", "energy_above_hull_meV_per_atom": 78, "magnetic_order": "none"}, "notes_on_the_results": {"notes": ["In 10²¹ V/m², Vzz comes out as +29.3 (asymmetry 0.00) at Np. That isn't given as a value, since the f shell may be partly filled, and this calculation can't be relied on for which of its orbitals are filled.", "By Löwdin's projections, N1's p orbital along the axis of Vzz holds 1.27 electrons, and the two across it 1.34 each on average; N2's p orbital along the axis of Vzz holds 1.29 electrons, and the two across it 1.33 each on average; N3's p orbital along the axis of Vzz holds 1.32 electrons, and the two across it 1.29 each on average. These counts move charge from anions to cations, so they compare only between sites with like neighbours, and to about 0.03 electron. In our tests an imbalance of under 0.2 electron followed the gradient poorly.", "The remaining notes are on the crystal's structure and ground state.", "At its size, the gap in r²SCAN is typically 20 to 40% too narrow, by our tests, and can be under half the real one.", "Spin–orbit coupling takes the ground state's density of states at the Fermi level from 0.00 to 0.15 per eV per atom."]}, "run_times": {"this_property": ["r²SCAN single point with electric field gradients (7 atoms, 288 k-points): 35 s on 4 vCPUs (Intel Xeon).", "r²SCAN single point (7 atoms, 288 k-points): 13 s on 4 vCPUs (AMD EPYC).", "Together these used 3.2 vCPU-minutes."]}}